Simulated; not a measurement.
{"step": "Ru(CH2CHCHCH2)(CO)3* → Ru(CH2CHCHCH)(CO)3* + H*", "covered_by": "H*, 16 in the cell, or 10.1 a nm²", "face": "Ru(0001)", "about": "Part of a network of reactions for the thermal atomic layer deposition of Ru on itself. The slab was cut from the crystal at rev-vdW-DF2's lattice (a = 2.711, c = 4.276 Å), and is 6.4 Å thick, with its lowest 50% of atoms held. In rev-vdW-DF2's tests of this slab with Cl, CO and an adatom, a finer k-mesh than the energies' moved an energy of adsorption by up to 0.01 eV (0.5%), a wider cell (where the site was the same) by 0.01 eV (0.6%), and more held layers by 0.07 eV (3.3%), where the percentages are of those energies' mean size.", "method": "Plane-wave PAW DFT in our DFT code. rev-vdW-DF2 made the structures and vibrations, from starts that learned potentials proposed, and r²SCAN+rVV10, optB88-vdW and RPBE are single points on those structures. optB88-vdW is close kin to rev-vdW-DF2, so their agreement shows little. RPBE has no dispersion, so it binds large fragments too weakly, to the slab and to each other. A star marks what is adsorbed. Energies are electronic, with no zero-point energy unless they say so. PET-MAD ran with D3 dispersion. The slab is Ru100, with its lowest 50 atoms held, in a cell of 1.59 nm² by 25 Å, with a dipole correction. Its k-mesh is 2×2 shifted for structures and 3×3 shifted for energies, which are extrapolated from a Gaussian smearing of 0.2 eV. Each energy had a search for lower electronic states. rev-vdW-DF2's also tested for a magnet, and the other methods have spin only where it found one. In a bond or a structure the slab's atoms are marked (s) and the layer's (l), and z is from the slab's highest atom under the layer alone. Atoms count as bonded within 1.22 times the sum of their covalent radii plus 0.1 Å, and hollows of different stacking aren't told apart. Wavenumbers are with the slab held still, so by the reduced mass the stretch of a bond to one of its atoms is too low, by up to about half where that atom is much the lighter. The layer is held still too, so the stretch of a heavy atom's bond to one of its light atoms can be several times too low. The layer's copies are spectators, and whatever the equation names is added to them. Every structure has that same count, which stay whole on the slab but are arranged anew, and its energy is taken against the layer alone, as its own search arranged it, which needn't be the lowest way. What is added can squeeze the spectators into the rest of a small cell, which can cost more than on a wide face at this coverage. Only a metal atom that is added, bare or in a complex, may bond to spectators, and not if one of its ligands is their like. Any other bond to one counts as another species, and so as another step. Whether such a layer would form, or last at a process's temperature, isn't tested here. Each reactant and product is at its lowest found, in a cell of its own with the whole layer. But Ru(CH2CHCHCH2)(CO)3* was sought by landing the free molecule, so a lower form may lie behind a barrier. A path may pass through such a form, and the values still count from the given one.", "the_layer_alone_in_rev-vdW-DF2": {"copies_by_their_bonds": {"H to 3 Ru": 16}}, "search": "The learned potential PET-MAD began 18 scans and 40 guesses with the bonds half made, tried tops in 64 further arrangements of the spectators, and refined the lowest. DFT tried 3 of its lowest paths, and a lower one may exist. Moves between sites, of the spectators too, are taken to be faster than the step.", "known_errors": ["Against 15 barriers of small molecules on Ru, Rh, Ir and NiAl, derived from measurements (three are those of functionals that match molecular beams, one of them RPBE), the mean absolute error was 0.41 eV (46% of the mean size) in rev-vdW-DF2, 0.50 (55%) in r²SCAN+rVV10, 0.35 (39%) in optB88-vdW and 0.16 (18%) in RPBE. On average rev-vdW-DF2 put the 7 from the gas 0.56 eV (77%) too low, the 5 splittings on the surface 0.29 eV (31%) too low and the 3 recombinations 0.28 eV (22%) too high. In rev-vdW-DF2, 29 differences between them of over 0.2 eV (0.87 on average) were 58% off, and 86% had the right sign. So rev-vdW-DF2 missed our pass mark (0.2 eV and 25%, with differences under 50% off and 85% right in sign). RPBE met it. Trends between faces are barely tested. No measured case had a halogen, a precursor or a large ligand, or was on Mo or a silicide.", "In all 26 whole reactions that were checked against tabulated enthalpies (of metal halides, carbonyls and RuO₄), all four methods put the way from the gaseous precursor to the film too far uphill, by a mean 1.6 to 1.9 eV a molecule (47% to 57% of the mean size). Their spread doesn't show this error, and how it's shared among the steps is unknown.", "That check is of clean faces. Among spectators only two values were checked, water's binding among O on Ru and CO's barrier to burning among O on Rh (with 0.44 of a layer, against the measured 0.5), and the mean absolute error was 0.18 eV (20% of the mean size) in rev-vdW-DF2, 0.33 (37%) in r²SCAN+rVV10, 0.18 (21%) in optB88-vdW and 0.27 (30%) in RPBE. These are too few for a pass.", "A lower arrangement may exist. A fragment that is no step's reactant has seldom had such a start.", "Of 161 random states and tops on covered faces, a search twice as long from another seed found one lower by over 0.1 eV for 29 (18%), by 1.12 eV at most, and only a higher one for 25. It found one for 1 of the 2 that had none.", "In 14 random cases with no spin in the narrower cells, VASP's r²SCAN+rVV10 gave the saddles' heights over their two ends within 0.008 eV of this program's on average (1.0% of their mean size), and 0.04 eV at worst."], "outcome": "The top is a saddle that was converged on DFT's forces, with a negative curvature along its mode. DFT relaxations from its two sides gave the structures before and after it. Those could stop at 0.05 eV/Å, so either may be a shelf and no true minimum.", "top_above_the_reactants_eV": {"covered": {"rev-vdW-DF2": 0.6, "r²SCAN+rVV10": 0.62, "optB88-vdW": 0.67, "RPBE": 0.65, "range": "0.07 eV, 11% of their mean size (0.07 eV without RPBE)"}, "clean": {"rev-vdW-DF2": 0.29, "r²SCAN+rVV10": 0.3, "optB88-vdW": 0.34, "RPBE": 0.33}}, "top_above_the_free_molecule_eV": {"covered": {"rev-vdW-DF2": -2.85, "r²SCAN+rVV10": -3.42, "optB88-vdW": -2.59, "RPBE": -0.14, "range": "3.28 eV, 146% of their mean size (0.83 eV without RPBE)", "signs": "agree"}, "clean": {"rev-vdW-DF2": -3.93, "r²SCAN+rVV10": -4.58, "optB88-vdW": -3.66, "RPBE": -1.28}}, "rise_of_the_top_from_the_clean_face_eV": {"rev-vdW-DF2": 1.08, "r²SCAN+rVV10": 1.16, "optB88-vdW": 1.07, "RPBE": 1.13, "range": "0.09 eV, 8% of their mean size (0.09 eV without RPBE)", "signs": "agree"}, "entrance": "PET-MAD pressed the molecule through the layer onto the slab and lifted it off in several ways, and DFT relaxed only the highest point of the lowest one or two, with the height of its centre held and springs that keep its bonds from stretching far, which can raise it. A point whose layer then moved by over 0.8 Å is passed over, so the easiest way in may be lower. It lay 3.0 Å from the slab, and at -0.35 eV against the free molecule in rev-vdW-DF2. So no clear barrier over the gas was seen, but the potential may hide one further in.", "rates": {"about": "By transition-state theory, at kT/h over the highest in free energy of the top and the two sides, with no tunnelling, diffusion or count of equivalent paths. Where two fragments meet, a constant is per site, and is to be multiplied by both coverages. The adsorbate's atoms vibrate harmonically on a rigid slab, with imaginary modes and those under 50 cm⁻¹ raised to that, which understates the entropy of what is loosely bound. They leave out the layer's own vibrations and the entropy of its arrangements. The products apart have no energy here, so no rise to them is counted.", "°C": [200, 300, 400], "forward": {"rev-vdW-DF2_zero_point_change_to_the_top_eV": -0.16, "rev-vdW-DF2_prefactor_over_the_top_at_300_°C_per_s": "8.6e+12", "log10_rate_constant_per_s": {"rev-vdW-DF2": [8.2, 9.1, 9.7], "r²SCAN+rVV10": [8.0, 8.9, 9.6], "optB88-vdW": [7.4, 8.4, 9.1], "RPBE": [7.6, 8.6, 9.3], "range": [0.8, 0.7, 0.6], "range_without_RPBE": [0.8, 0.7, 0.6]}}, "from_the_gas": {"about": "Of an ideal gas that is trapped at every collision, and then either leaves or takes this step, on 15 sites a nm². It assumes a free way to where the path begins, which may be a ready hole in the layer, so the real chance may be orders of magnitude lower.", "collisions_per_site_and_s_at_10_Pa": [5200.0, 4700.0, 4400.0], "log10_chance_per_collision_if_the_way_in_is_free": {"rev-vdW-DF2": [0.0, 0.0, 0.0], "r²SCAN+rVV10": [0.0, 0.0, 0.0], "optB88-vdW": [0.0, 0.0, 0.0], "RPBE": [-3.5, -4.0, -4.3], "range": [3.5, 4.0, 4.3], "range_without_RPBE": [0.0, 0.0, 0.0]}}}, "in_rev-vdW-DF2": {"apart": {"Ru(CH2CHCHCH2)(CO)3*": "Ru to 3 Ru; C to 1 Ru (×3); C to 3 Ru (×2)", "H*": "H to 3 Ru"}, "along_the_path": {"before": {"eV_against_the_top_on_the_structures_mesh": -0.6, "parting_C9–H10_Å": 1.12, "bonded": "Ru to 3 Ru; C to 1 Ru (×3); C to 3 Ru (×2)"}, "top": {"eV_against_the_top_on_the_structures_mesh": 0.0, "parting_C9–H10_Å": 1.73, "bonded": "Ru to 3 Ru; C to 1 Ru (×3); C to 3 Ru (×2); H to 1 Ru (×2)"}, "after": {"eV_against_the_top_on_the_structures_mesh": -0.31, "parting_C9–H10_Å": 2.27, "bonded": "Ru to 3 Ru; C to 1 Ru (×3); C to 3 Ru (×2); H to 2 Ru"}}, "at_the_top": {"bonds_to_the_slab_Å": {"Ru1–Ru(s)": [2.6, 2.8, 2.83], "C7–Ru(s)": [2.24], "C9–Ru(s)": [2.09, 2.09, 2.22], "H10–Ru(s)": [1.63], "H11–Ru(s)": [1.99], "C12–Ru(s)": [2.51], "C14–Ru(s)": [1.92], "C16–Ru(s)": [2.02, 2.08, 2.13]}, "own_bonds_Å": {"Ru1–C2": 2.2, "Ru1–C5": 2.35, "C2–C5": 1.41, "C5–C7": 1.46, "C7–C9": 1.45, "C9–H11": 1.15, "Ru1–C12": 1.86, "C12–O13": 1.17, "Ru1–C14": 2.24, "C14–O15": 1.18, "Ru1–O17": 2.14, "C16–O17": 1.26}, "bader_charge_e": -1.06, "bader_charges_e": {"Ru1": 0.66, "C2": -0.12, "C5": -0.06, "C7": -0.08, "C9": -0.35, "C12": 0.82, "O13": -1.11, "C14": 0.74, "O15": -1.09, "C16": 0.38, "O17": -1.08}, "work_function_eV": {"the_layer_alone": 5.28, "with_it": 5.01}, "wavenumbers_cm-1": "506i 63 77 91 104 112 157 169 183 185 220 238 249 312 316 343 351 362 381 400 406 412 428 447 459 475 523 542 593 760 782 839 904 922 943 1089 1162 1177 1208 1267 1382 1397 1471 1809 1873 1901 2466 3001 3020 3024 3113", "to_the_nearest_spectators_Å": ["H10–H(l) 1.80", "H11–H(l) 2.31", "C12–H(l) 2.31"], "structure_Å": "Ru1 0.00 0.00 2.25; C2 -1.26 0.60 3.96; H3 -1.35 -0.31 4.56; H4 -0.84 1.47 4.46; C5 -2.14 0.77 2.87; H6 -2.81 -0.05 2.61; C7 -2.37 2.04 2.19; H8 -1.72 2.87 2.49; C9 -3.58 2.39 1.48; H10 -4.07 4.03 1.75; H11 -4.53 1.89 1.89; C12 0.83 1.65 2.50; O13 1.35 2.50 3.11; C14 2.01 -0.96 2.00; O15 2.48 -1.29 3.04; C16 -1.00 -2.23 1.33; O17 -0.85 -1.95 2.54; Ru(s) 0.39 1.66 0.03; Ru(s) 1.74 -0.66 0.12; Ru(s) -0.99 -0.63 -0.07; Ru(s) -2.33 1.67 -0.02; Ru(s) -5.05 1.67 -0.02; Ru(s) -3.72 4.01 0.16; Ru(s) -2.34 -3.00 0.02; Ru(s) 0.37 -3.02 -0.01; H(l) -3.67 5.62 1.01; H(l) -6.43 0.89 1.03; H(l) 0.33 3.28 0.94"}}, "notes_on_the_results": {"doubts": ["Ru(CH2CHCHCH2)(CO)3* has a ligand that touches its Ru only by another atom than the usual C, which is 2.61 Å away.", "Ru(CH2CHCHCH2)(CO)3* on the clean face has a ligand that touches its Ru only by another atom than the usual C, which is 2.66 Å away."]}, "run_times": ["a search for a fragment's layers with the learned potential PET-MAD (138 atoms): 2,236 s on 16 vCPUs (AMD EPYC).", "anneals by molecular dynamics, and relaxations with a learned potential, and not DFT (116 atoms): 110 s on one shared H100.", "relaxations with a learned potential, and not DFT (116 atoms): 1 s on one shared H100.", "rev-vdW-DF2 relaxation of a slab in our DFT code, 5 runs (116 atoms): 65 to 114 s each on 16 vCPUs (AMD EPYC).", "rev-vdW-DF2 single point on a slab in our DFT code, with a search for lower electronic states, 4 runs (116 to 133 atoms): 39 to 1,204 s each on 16 vCPUs (AMD EPYC, Intel Xeon).", "a search for a fragment's poses with the learned potential PET-MAD (117 atoms): 2,322 s on 16 vCPUs (AMD EPYC).", "a search for a step's saddles with the learned potential PET-MAD, 2 runs (117 to 133 atoms): 1,916 to 3,780 s each on 16 vCPUs (AMD EPYC, Intel Xeon).", "a search for a fragment's poses among spectators with the learned potential PET-MAD (133 atoms): 1,535 s on 16 vCPUs (AMD EPYC).", "rev-vdW-DF2 search for a saddle and its ends in our DFT code, with the learned potential PET-MAD choosing the steps (133 atoms): 3,010 s on 16 vCPUs (Intel Xeon).", "r²SCAN+rVV10 single point on a slab in our DFT code, with a search for lower electronic states, 2 runs (116 to 133 atoms): 365 to 1,068 s each on 16 vCPUs (AMD EPYC, Intel Xeon).", "optB88-vdW single point on a slab in our DFT code, with a search for lower electronic states, 2 runs (116 to 133 atoms): 90 to 161 s each on 16 vCPUs (AMD EPYC, Intel Xeon).", "RPBE single point on a slab in our DFT code, with a search for lower electronic states, 2 runs (116 to 133 atoms): 61 to 121 s each on 16 vCPUs (AMD EPYC).", "rev-vdW-DF2 force constants of an adsorbate by finite differences in our DFT code, 3 runs (133 atoms): 1,360 to 1,918 s each on 16 vCPUs (AMD EPYC, Intel Xeon)."]}